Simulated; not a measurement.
{"formula": "AgPbFeF6", "space_group": "P4_2nm", "property": "relaxed structure and formation energy", "method": {"name": "r²SCAN+U (U = 2.5 eV on Fe)", "program": "dft", "known_error": "On oxides and halides with a U in our tests, it missed measured formation enthalpies by 0.03 eV per atom and volumes by 1% on average. Its competing phases and elements may have used any of our builds. Put on one zero, their energies agreed within 0.13 meV per atom in nine of ten, but about one magnetic run in fifty ended in another state."}, "notes": ["A learned potential took the relaxation's first steps, and DFT finished it. No distortion of lower symmetry was looked for, except any that an order of spins or orbitals brings, so the crystal may be unstable against one.", "The values with spin–orbit coupling rest on a further run, with no atom moved and the spins started along c. All the others leave it out. In our tests on four compounds of Pb, formation energies lay 0.12 eV per atom below measured enthalpies on average without the coupling, and 0.03 below with it.", "The hull is built from a list of measured and predicted phases of these elements, in the same method. Most of those were relaxed by a learned potential and then loosely by DFT, which in a few left the potential's cell as it was.", "The energies of the metals with a U, and of O₂, F₂ and Cl₂, each have a shift that is fitted to measured formation enthalpies.", "In our tests on fluorides of Cr and Co, the method favoured the metal's higher valence by about 0.2 eV per metal atom, which bears on the energy above the hull.", "A label such as F1 counts that element's sites, in the structure's order.", "The formation energy is relative to fcc Ag, fcc Pb, Fe's fitted energy and F₂'s fitted energy.", "Our list of phases has no other structure of this formula, so none was compared.", "Its gap is called direct or indirect in the zone of the magnetic cell, which is twice as large as the crystal's primitive cell and folds its bands.", "In our tests on five chlorides and bromides, the gap in r²SCAN with a U was up to 1.5 eV too narrow. We have tested no fluoride, whose gap may be several eV too narrow.", "r²SCAN+U can choose the wrong magnetic order, or give one to a crystal that really has none."], "values": {"formation_energy_eV_per_atom": -2.27, "energy_above_hull_meV_per_atom": 42, "band_gap_eV": 2.25, "gap_is_direct": true, "least_direct_gap_eV": 2.25, "density_g_per_cm3": 5.56, "volume_Å3_per_atom": 16.08, "magnetic_order": "antiferromagnetic", "kind_of_order_is_decided_in_this_method": true, "net_moment_μB_per_formula_unit": 0.0, "formation_energy_with_spin_orbit_eV_per_atom": -2.226, "band_gap_with_spin_orbit_eV": 2.17, "dimensions_of_bonding": 3, "is_polar": true, "nearest_neighbours_Å": {"Fe–F": 1.94, "Ag–F": 2.39, "Pb–F": 2.41}, "neighbours": {"Ag": "6 F (2 at 2.39 and 4 at 2.48 Å) [AgF₆ octahedron, angles 64 to 103°]", "Pb": "6 F (2 at 2.41, 2 at 2.43 and 2 at 2.53 Å) [PbF₆ octahedron, angles 64 to 102°]", "Fe": "6 F (2 at 1.94 and 4 at 1.95 Å) [FeF₆ octahedron, angles 84 to 95°]", "F1": "1 Fe at 1.94 Å, 1 Ag at 2.39 Å and 1 Pb at 2.53 Å", "F2": "1 Fe at 1.95 Å, 1 Pb at 2.41 Å and 1 Ag at 2.48 Å", "F3": "1 Fe at 1.95 Å, 1 Pb at 2.43 Å and 1 Ag at 2.48 Å"}, "shortest_distances_of_other_pairs_Å": {"Ag–Pb": 3.43, "Ag–Fe": 3.56, "Pb–Fe": 3.56}, "lowest_mixture_of_other_formulas": [{"formula": "Pb3Fe2F12", "space_group": "P-1", "share_of_atoms": 0.472, "formation_energy_eV_per_atom": -2.625, "structure_is_from": "the Materials Project"}, {"formula": "Ag2FeF5", "space_group": "Immm", "share_of_atoms": 0.444, "formation_energy_eV_per_atom": -1.932, "structure_is_by_analogy": true}, {"formula": "PbF2", "space_group": "Fm-3m", "share_of_atoms": 0.083, "formation_energy_eV_per_atom": -2.571, "structure_is_from": "the Materials Project"}], "energy_above_that_mixture_meV_per_atom": 42}, "structure": {"cell": {"a": 5.239, "c": 10.546}, "sites": [["Ag", "2a", 0, 0, 0], ["Pb", "2a", 0, 0, 0.3249], ["Fe", "2a", 0, 0, 0.6629], ["F", "4c", 0.1797, 0.1797, 0.5287], ["F", "4c", 0.1769, 0.1769, 0.8003], ["F", "4c", 0.2371, 0.2371, 0.1659]], "relaxed_in": "r²SCAN+U (U = 2.5 eV on Fe)", "before_relaxation": {"source": "a calculated one from the Alexandria database", "space_group": "P4_2nm", "cell": {"a": 5.323, "c": 10.654}, "sites": [["Ag", "2a", 0, 0, 0], ["Pb", "2a", 0, 0, 0.3234], ["Fe", "2a", 0, 0, 0.6621], ["F", "4c", 0.1779, 0.1779, 0.5263], ["F", "4c", 0.1778, 0.1778, 0.7983], ["F", "4c", 0.2389, 0.2389, 0.166]]}}, "notes_on_the_results": {"notes": ["Through its 6 F, Ag shares edges with 1 Pb and 1 Fe, and corners with 4 Pb and 4 Fe. Through its 6 F, Pb shares edges with 1 Ag and 1 Fe, and corners with 4 Ag and 4 Fe. Through its 6 F, Fe shares edges with 1 Ag and 1 Pb, and corners with 4 Ag and 4 Pb.", "Occupations of the d shells' natural orbitals, out of 1 for each spin, with U = 2.5 eV on Fe: Fe, majority 0.99 × 5 and minority 0.21, 0.20, 0.08 × 3."]}, "run_times": {"relaxation_and_ground_state": ["The learned potential PET-OMat, first guess at the structure, which DFT may not use (18 atoms): 11 s on 4 vCPUs (Intel Xeon).", "r²SCAN+U single point, 9 runs (spin-polarised): from 12 s (18 atoms, 32 k-points, light settings) to 95 s (36 atoms, 16 k-points, light settings) on 4 vCPUs (Intel Xeon), summing to 6.2 min.", "r²SCAN+U single point, 2 runs (36 atoms, spin-polarised, light settings): 11 s (16 k-points) and 23 s (18 k-points) on 16 vCPUs.", "r²SCAN+U relaxation, 4 runs (spin-polarised): from 19 s (18 atoms, 36 k-points, 7 steps) to 54 s (36 atoms, 64 k-points, 2 steps) on 16 vCPUs (Intel Xeon), summing to 2.1 min.", "r²SCAN+U single point (18 atoms, 32 k-points, light settings): 19 s on 4 vCPUs (Intel Xeon).", "r²SCAN+U single point with band energies, 3 runs (36 atoms, spin-polarised): from 21 s (16 k-points, bands at 11 k-points) to 92 s (64 k-points, bands at 30 k-points) on 16 vCPUs (Intel Xeon), summing to 3.3 min.", "r²SCAN+U+SOC single point with band energies (36 atoms, 16 k-points, bands at 11 k-points): 58 s on 16 vCPUs (Intel Xeon).", "Together these used 2.3 vCPU-hours."]}}